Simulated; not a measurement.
{"formula": "TiPd6Sb", "space_group": "P4/mmm", "property": "relaxed structure and formation energy", "method": {"name": "r²SCAN", "program": "dft", "known_error": "On alloys and other crystals with few anions or none in our tests, it missed measured formation enthalpies by 0.05 eV per atom and volumes by 1.5% on average. Its competing phases and elements may have used any of our builds. Put on one zero, their energies agreed within 0.13 meV per atom in nine of ten, but about one magnetic run in fifty ended in another state."}, "notes": ["A learned potential took the relaxation's first steps, and DFT finished it. No distortion of lower symmetry was looked for, except any that an order of spins or orbitals brings, so the crystal may be unstable against one.", "The values with spin–orbit coupling rest on a further run, with no atom moved. All the others leave it out.", "The hull is built from a list of measured and predicted phases of these elements, in the same method. Most of those were relaxed by a learned potential and then loosely by DFT, which in a few left the potential's cell as it was.", "In our tests the cohesive energies of 22 transition metals missed by 0.4 eV per atom on average, and a compound carries its elements' errors in proportion.", "The states at the Fermi level are averaged over about 0.1 eV.", "A label such as Pd1 counts that element's sites, in the structure's order.", "The formation energy is relative to ω-Ti (lower in r²SCAN than its usual form), fcc Pd (ferromagnetic in r²SCAN, unlike the real metal; the moments lower that metal by about 10 meV per Pd atom) and rhombohedral Sb.", "Our list of phases has no other structure of this formula, so none was compared."], "values": {"formation_energy_eV_per_atom": -0.497, "energy_above_hull_meV_per_atom": 46, "cohesive_energy_eV_per_atom": 4.48, "band_gap_eV": 0.0, "states_at_fermi_level_per_eV_per_atom": 0.48, "unenhanced_sommerfeld_coefficient_mJ_per_K2_per_mol_of_atoms": 1.12, "density_g_per_cm3": 10.83, "volume_Å3_per_atom": 15.49, "magnetic_order": "none", "formation_energy_with_spin_orbit_eV_per_atom": -0.493, "band_gap_with_spin_orbit_eV": 0.0, "states_at_fermi_level_with_spin_orbit_per_eV_per_atom": 0.48, "dimensions_of_bonding": 3, "is_polar": false, "nearest_neighbours_Å": {"Pd–Pd": 2.71, "Ti–Pd": 2.74, "Pd–Sb": 2.81}, "neighbours": {"Ti": "12 Pd (8 at 2.74 and 4 at 2.81 Å) [cuboctahedron]", "Pd1": "8 Pd at 2.79 Å, 2 Ti at 2.81 Å and 2 Sb at 2.81 Å [cuboctahedron]", "Pd2": "8 Pd (2 at 2.71, 4 at 2.79 and 2 at 2.91 Å), 2 Ti at 2.74 Å and 2 Sb at 2.84 Å [cuboctahedron]", "Sb": "12 Pd (4 at 2.81 and 8 at 2.84 Å) [cuboctahedron]"}, "shortest_distances_of_other_pairs_Å": {"Ti–Ti": 3.92, "Sb–Sb": 3.92, "Ti–Sb": 3.98}, "lowest_mixture_of_other_formulas": [{"formula": "Pd20Sb7", "space_group": "R-3", "share_of_atoms": 0.482, "formation_energy_eV_per_atom": -0.439, "structure_is_from": "the Materials Project"}, {"formula": "TiPd3", "space_group": "P6_3/mmc", "share_of_atoms": 0.464, "formation_energy_eV_per_atom": -0.658, "structure_is_from": "the Materials Project"}, {"formula": "TiPd5", "space_group": "Cmmm", "share_of_atoms": 0.054, "formation_energy_eV_per_atom": -0.491, "structure_is_by_analogy": true}], "energy_above_that_mixture_meV_per_atom": 46}, "structure": {"cell": {"a": 5.624, "c": 3.919}, "sites": [["Ti", "1a", 0, 0, 0], ["Pd", "2f", 0, 0.5, 0], ["Pd", "4k", 0.2409, 0.2409, 0.5], ["Sb", "1c", 0.5, 0.5, 0]], "relaxed_in": "r²SCAN", "before_relaxation": {"source": "a calculated one from the Alexandria database", "space_group": "P4/mmm", "cell": {"a": 5.685, "c": 3.938}, "sites": [["Ti", "1a", 0, 0, 0], ["Pd", "2f", 0, 0.5, 0], ["Pd", "4k", 0.2406, 0.2406, 0.5], ["Sb", "1c", 0.5, 0.5, 0]]}}, "notes_on_the_results": {"notes": ["No lower state came from starting with parallel or opposed spins."]}, "run_times": {"relaxation_and_ground_state": ["The learned potential PET-MAD, first guess at the structure, which DFT may not use (8 atoms): 11 s on 4 vCPUs (AMD EPYC).", "r²SCAN single point, 11 runs: from 8 s (8 atoms, 300 k-points, light settings) to 34 s (16 atoms, 160 k-points, spin-polarised, light settings) on 4 vCPUs (AMD EPYC), summing to 2.8 min.", "r²SCAN single point (16 atoms, 160 k-points, spin-polarised, light settings): 15 s on 16 vCPUs (AMD EPYC).", "r²SCAN relaxation (8 atoms, 300 k-points, 5 steps): 16 s on 4 vCPUs (AMD EPYC).", "r²SCAN single point with band energies (8 atoms, 350 k-points, bands at 183 k-points): 20 s on 4 vCPUs (AMD EPYC).", "r²SCAN single point with density of states (8 atoms, 200 k-points, 1,600-point k-mesh for the density of states): 15 s on 4 vCPUs (AMD EPYC).", "r²SCAN+SOC single point with density of states (8 atoms, 200 k-points, 1,600-point k-mesh for the density of states): 25 s on 16 vCPUs (AMD EPYC).", "Together these used 26 vCPU-minutes."]}}